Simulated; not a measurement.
{"formula": "RbOsOCl4", "space_group": "C2/m", "property": "refractive index and optical absorption", "method": {"name": "r²SCAN+rVV10 by independent particles, moved to HSE06's gap, without excitons, local fields, phonons or spin–orbit coupling", "program": "dft", "known_error": "We have no test on magnets, and in our tests on 54 other crystals with direct gaps over 1.2 eV, it missed the refractive index measured below the gap by 3% on average."}, "notes": ["Spin–orbit coupling, which is left out, may change the gap and this spectrum.", "The onsets share the error of HSE06's gap. In our one test on a magnet of a 4d or 5d metal HSE06's gap was about 2 eV wider than the measured one, and in 44 magnetic insulators of 3d metals it missed by 0.7 eV on average.", "The remaining notes are on the crystal's structure and ground state.", "Without a U, the gap in r²SCAN+rVV10 of a compound with moments on an open d shell can be several times too narrow.", "The magnetic orders were compared without spin–orbit coupling, which is strong on Os, and can change which is lowest.", "r²SCAN+rVV10 can choose the wrong magnetic order, or give one to a crystal that really has none."], "caution": "Some of these results are doubtful; see the notes after them.", "structure": {"cell": {"a": 12.07, "b": 3.743, "c": 7.545, "beta": 109.63}, "sites": [["Rb", "2a", 0, 0, 0], ["Os", "2d", 0, 0.5, 0.5], ["O", "2c", 0, 0, 0.5], ["Cl", "4i", 0.3498, 0, 0.205], ["Cl", "4i", 0.3595, 0, 0.6486]], "relaxed_in": "r²SCAN+rVV10", "starting_structure": "a calculated one from the Open Quantum Materials Database"}, "values": {"refractive_index_at_long_wavelengths": 2.49, "electronic_permittivity": 6.38, "refractive_index_at_589_nm": 3.38, "refractive_index_at_589_nm_by_polarisation": {"nearly perpendicular to the bc plane": 2.14, "at 7° from c": 2.22, "along b": 5.78}, "birefringence_at_long_wavelengths": 1.013, "birefringence_at_589_nm": 3.64, "abbe_number": null, "onset_of_direct_absorption_at_1_per_μm_eV": 1.51, "onset_above_band_gap_eV": 0.02, "onset_of_direct_absorption_at_10_per_μm_eV": 2.23, "direct_absorption_at_589_nm_per_μm": 0.14, "efficiency_of_an_ideal_solar_cell_0.5_μm_thick_by_direct_absorption_percent": 28.3}, "ground_state": {"method": "r²SCAN+rVV10", "program": "dft", "energy_above_hull_meV_per_atom": 19, "magnetic_order": "antiferromagnetic"}, "notes_on_the_results": {"notes": ["Every transition is moved up by 1.07 eV, which makes the least direct gap 1.50 eV, as in HSE06. That is also its band gap.", "The transition across r²SCAN+rVV10's least direct gap is weak: its Kane energy 2|p|²/m is 0.06 eV, as a mean over polarisations. The first transition at that point whose mean Kane energy is 1 eV or more lies 0.76 eV higher.", "Some polarisation reaches 1 per μm at 1.50 eV, and at 1.76 eV all of them do, a spread of 0.26 eV. The first polarisation lies at 44° from b and the last at 30° from c, 89° apart.", "Up to 8 eV, the mean ε₂, smoothed by 0.1 eV, has 6 peaks, of which the lowest in energy and the most prominent are 1.7 at 1.7 eV, 19 at 2.3 eV, 3.2 at 5.8 eV and 3.5 at 7.3 eV.", "Light of 589 nm lies above the direct gap, so the index there is the real part of a complex one, which we haven't tested and which can change fast with the wavelength. The mean index doesn't rise from 656 nm to 486, where it is 2.85 and 2.06, so it has no Abbe number.", "The mean indices, the absorption, its onsets and the efficiency are from n and k averaged over the three principal polarisations, whose permittivities are the eigenvalues of the complex tensor. The electronic permittivity is the mean of those eigenvalues in the static limit, and so needn't be the mean index squared. At 589 nm the three polarisations have indices of 2.14, 2.22 and 5.78, and coefficients 4πk/λ of 0.19, 0.10 and 0.12 per μm. The onsets that are given for single polarisations are for linear ones, which needn't be these. Where the polarisations differ much, a real film or powder can be far from their mean, depending on its grains' size and orientation.", "Sunlight (AM1.5G) offers 29.1 mA/cm² above the band gap of 1.50 eV, of which a film 500 nm thick on a mirror, with no reflection at its front, absorbs 25.7. With only the radiative loss of a perfect absorber with that gap, a film's efficiency would be 28.3%. That is as uncertain as the absorption near the edge.", "The shift exceeds the gap that it corrects, so the strength of the absorption near the edge is uncertain. Where that absorption is strong, the index is uncertain too, even at long wavelengths. In a magnet one shift for all transitions is crude, and those within an ion's own shell, which colour many such crystals, are missing. Its magnetic order, with its orbitals, has less symmetry than the given structure, and so adds to any difference between polarisations. Domains, or warmth, would average that part out. If p, d or f levels of Os form a band edge, spin–orbit coupling mixes them, which can brighten a weak or forbidden transition, though not one that parity forbids, and can shrink the spread between polarisations.", "The remaining notes are on the crystal's structure and ground state.", "The crystal's strongest bonds, judged by their lengths, formed layers before its relaxation, and now form a three-dimensional network."]}, "run_times": {"this_property": ["HSE06 single point with band energies (14 atoms, 36 k-points, bands at 8 k-points, spin-polarised): 86 s on 16 vCPUs (Intel Xeon).", "r²SCAN+rVV10 single point with independent-particle optics (14 atoms, 192 k-points, 129 bands, k·p interpolation between the k-points, spin-polarised): 2.2 min on 16 vCPUs (Intel Xeon).", "r²SCAN+rVV10 single point with independent-particle optics (14 atoms, 192 k-points, 1 k-point for the optics, 28 empty bands, spin-polarised): 1.9 min on 16 vCPUs (Intel Xeon).", "Together these used 90 vCPU-minutes."]}}